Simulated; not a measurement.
{"formula": "NiPt3Ge2", "space_group": "Ibam", "property": "relaxed structure and formation energy", "method": {"name": "r²SCAN", "program": "our DFT code", "known_error": "On alloys and other crystals with few anions or none in our tests, it missed measured formation enthalpies by 0.05 eV per atom and volumes by 1.5% on average. Its competing phases and elements may have used any of our builds. Put on one zero, their energies agreed within 0.13 meV per atom in nine of ten, but about one magnetic run in fifty ended in another state."}, "notes": ["A learned potential took the relaxation's first steps, and DFT finished it. No distortion of lower symmetry was looked for, except any that an order of spins or orbitals brings, so the crystal may be unstable against one.", "The values with spin–orbit coupling rest on a further run, with no atom moved. All the others leave it out. In our tests on six compounds, our DFT code and VASP differed by 0.01 eV per atom on average in the coupling's effect on the formation energy.", "The hull is built from a list of measured and predicted phases of these elements, in the same method. Most of those were relaxed by a learned potential and then loosely by DFT, which in a few left the potential's cell as it was.", "In our tests the cohesive energies of 22 transition metals missed by 0.4 eV per atom on average, and a compound carries its elements' errors in proportion.", "The states at the Fermi level are averaged over about 0.1 eV.", "A label such as Pt1 counts that element's sites, in the structure's order.", "The formation energy is relative to ferromagnetic fcc Ni, fcc Pt and diamond Ge.", "Our list of phases has no other structure of this formula, so none was compared."], "structure": {"cell": {"a": 5.271, "b": 12.541, "c": 5.369}, "sites": [["Ni", "4a", 0, 0, 0.25], ["Pt", "4b", 0.5, 0, 0.25], ["Pt", "8j", 0.2391, 0.1823, 0], ["Ge", "8j", 0.2303, 0.8731, 0]], "relaxed_in": "r²SCAN", "before_relaxation": {"source": "a calculated one from the Alexandria database", "space_group": "Ibam", "cell": {"a": 5.309, "b": 12.667, "c": 5.439}, "sites": [["Ni", "4a", 0, 0, 0.25], ["Pt", "4b", 0.5, 0, 0.25], ["Pt", "8j", 0.2414, 0.1811, 0], ["Ge", "8j", 0.2307, 0.8722, 0]]}}, "values": {"formation_energy_eV_per_atom": -0.335, "energy_above_hull_meV_per_atom": 64, "cohesive_energy_eV_per_atom": 5.24, "band_gap_eV": 0.0, "states_at_fermi_level_per_eV_per_atom": 0.19, "unenhanced_sommerfeld_coefficient_mJ_per_K2_per_mol_of_atoms": 0.45, "density_g_per_cm3": 14.77, "volume_Å3_per_atom": 14.79, "magnetic_order": "none", "formation_energy_with_spin_orbit_eV_per_atom": -0.298, "band_gap_with_spin_orbit_eV": 0.0, "states_at_fermi_level_with_spin_orbit_per_eV_per_atom": 0.18, "dimensions_of_bonding": 3, "is_polar": false, "nearest_neighbours_Å": {"Pt–Ge": 2.4, "Ni–Ge": 2.41}, "neighbours": {"Ni": "4 Ge at 2.41 Å, 6 Pt (2 at 2.64 and 4 at 2.94 Å) and 2 Ni at 2.68 Å [cuboctahedron]", "Pt1": "4 Ge at 2.52 Å, 2 Ni at 2.64 Å and 6 Pt (2 at 2.68 and 4 at 2.99 Å) [cuboctahedron]", "Pt2": "5 Ge at 2.40 to 2.88 Å, 2 Ni at 2.94 Å and 2 Pt at 2.99 Å", "Ge": "7 Pt at 2.40 to 2.88 Å and 2 Ni at 2.41 Å"}, "shortest_distances_of_other_pairs_Å": {"Ge–Ge": 3.62}, "lowest_mixture_of_other_formulas": [{"formula": "Pt2Ge", "space_group": "I4/mmm", "share_of_atoms": 0.5, "formation_energy_eV_per_atom": -0.428, "structure_is_by_analogy": true}, {"formula": "NiPtGe", "space_group": "P4/nmm", "share_of_atoms": 0.5, "formation_energy_eV_per_atom": -0.371, "structure_is_by_analogy": true}], "energy_above_that_mixture_meV_per_atom": 64}, "notes_on_the_results": {"notes": ["No lower state came from starting with parallel spins.", "Its electrons could fill whole bands, but these overlap the next by at least 0.80 eV."]}, "run_times": {"relaxation_and_ground_state": ["The learned potential PET-OMat, first guess at the structure, which DFT may not use (12 atoms): 15 s on 4 vCPUs (Intel Xeon).", "Our DFT code, r²SCAN single point, 5 runs (12 atoms): from 16 s (200 k-points, light settings) to 57 s (480 k-points) on 4 vCPUs (Intel Xeon), summing to 2.7 min.", "Our DFT code, r²SCAN relaxation, 2 runs (12 atoms): 9 s (480 k-points, 4 steps) and 13 s (200 k-points, 6 steps) on 16 vCPUs.", "Our DFT code, r²SCAN single point with band energies (12 atoms, 256 k-points, bands at 218 k-points): 14 s on 16 vCPUs (Intel Xeon).", "Our DFT code, r²SCAN single point with density of states (12 atoms, 128 k-points, 1,024-point k-mesh for the density of states): 16 s on 16 vCPUs (Intel Xeon).", "Our DFT code, r²SCAN+SOC single point with density of states (12 atoms, 128 k-points, 1,024-point k-mesh for the density of states): 69 s on 16 vCPUs (Intel Xeon).", "Together these used 44 vCPU-minutes."]}}